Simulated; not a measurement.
{"material": "I4/mcm Ta₅Ge₃(101) on R-3m PtCoO₂(0001)", "family": "joints between two conductors", "design": {"substrate": "PtCoO2", "film": "Ta5Ge3", "fit": 1}, "method": "One abrupt interface between two stoichiometric slabs in vacuum, at 0 K, with the film strained to the substrate. Indices are on the axes of each space group's standard setting. Each crystal was relaxed beforehand in r²SCAN+rVV10 in VASP. The learned potential PET-MAD ranked its faces and endings, and with D3 chose the arrangement, and but for magnetic metals and some other magnets set the film's thinning and inner displacements and each slab's far face, which DFT holds as they are. r²SCAN+rVV10 in our DFT code (PAW, 480 eV, dipole correction) relaxed up to 6 Å on each side of the interface, and the same atoms of each slab alone, for up to three pairs of endings. The values are those of the pair with the highest work of separation less the cost of its two cuts, which is the potential's less what the bare slabs gain in DFT.", "check_against_measurements": {"summary": "The works were compared with published values for 30 pairs. The 6 pairs of solid elements, whose values rest on estimated surface energies, were 0.27 J/m² off (root mean square), but the 24 of a metal on a carbide, nitride or boride, mostly measured as liquid drops and then raised by 28% (the median by which the solid metals' calculated surface energies exceed their liquids' measured surface tensions), were 1.3 J/m² too high on average, and their differences hardly beat predicting none (1.15 against 1.26 J/m²). The work functions of 41 faces, nearly all of elements, were 0.31 eV off, and 0.11 eV too low on average. Works between other compounds, and the distance, are unchecked. About a fifth of the library was added after this comparison: most of its magnets, ordered alloys and semimetals, every crystal of over 24 atoms, and those with Pr, Nd or a noble gas.", "properties": {"work of separation": {"bar": "missed, with an error in a change of 1.18 J/m², against a bar of 0.45 and 1.44 for predicting no change", "least_change_taken_as_resolved": "1.45 J/m²"}, "contact potential": {"bar": "missed, with an error in a change of 0.41 eV, against a bar of 0.30 and 0.82 for predicting no change", "least_change_taken_as_resolved": "0.45 eV"}}}, "warnings": ["Nothing tests how far the two crystals would react in time, or whether this interface could be grown. Other faces, endings or oxygen contents can give very different values."], "caution": "Some of these results are doubtful; see the notes after them.", "substrate": {"formula": "PtCoO2", "space_group": "R-3m", "lattice_lengths_A": [2.815, 2.815, 17.819], "face": "(0001)", "cells_in_the_ending": 1, "outer_planes_before_relaxing": "Pt, O at 2.0 Å, Co at 3.0 Å", "on_the_relaxed_bare_face": "each element's outermost atom lies at a depth of 0.0 Å for Pt, 2.0 Å for O and 3.0 Å for Co", "bare_work_function_eV": 5.2}, "film": {"formula": "Ta5Ge3", "space_group": "I4/mcm", "lattice_lengths_A": [10.078, 10.078, 5.142], "face": "(101)", "cells_in_the_ending": 1, "outer_planes_before_relaxing": "Ta, Ta at 0.7 Å, TaGe at 1.2 Å, Ta₂Ge at 1.5 Å", "on_the_relaxed_bare_face": "each element's outermost atom lies at a depth of 0.0 Å for Ta and 0.7 Å for Ge", "note": "The lattice lengths are the unstrained crystal's, and the bare levels the strained film's.", "bare_work_function_eV": 3.95}, "fit": "1 cell of Ta₅Ge₃(101) on 8 of PtCoO₂(0001), with [1-1-1] along [41-50], in 54.9 Å² and 112 atoms; the film is strained by −0.5% and −3.2% in the plane and +1.5% along its normal", "values": {"work_of_separation_J_per_m2": 6.34, "shortest_distance_across_A": 2.5, "contact_potential_eV": -1.25}, "standard_errors": {"work_of_separation_J_per_m2": 0.18, "contact_potential_eV": 0.16, "shortest_distance_across_A": 0.01}, "definitions": {"work_of_separation_J_per_m2": "The energy to part the interface into two relaxed slabs, with the film still strained.", "shortest_distance_across_A": "The shortest distance between an atom of the substrate and one of the film.", "contact_potential_eV": "The film's work function less the substrate's, on the bare faces that join.", "standard_errors": "Rough allowances for tied endings, a field in a slab, charge in r²SCAN's bands or a semimetal's gap on the k-mesh. They aren't statistical, and leave out the method's own error."}, "search": ["the learned potential PET-MAD, with D3's dispersion, relaxed 96 placings of 6 pairs of endings, and has a work of separation of 6.27 J/m² for this one", "PtCoO₂ ends, before relaxing and in one cell of its face, in Pt, O at 2.0 Å, Co at 3.0 Å", "Ta₅Ge₃ ends, before relaxing and in one cell of its face, in Ta, Ta at 0.7 Å, TaGe at 1.2 Å, Ta₂Ge at 1.5 Å"], "other_endings": ["in the same DFT with Ta₅Ge₃ ending in Ta, TaGe at 0.6 Å, Ta₂Ge at 0.8 Å, Ge at 1.2 Å, which ranks 0.26 J/m² behind: contact potential −0.93 eV and work of separation 5.97 J/m², with a bare work function of 4.27 eV for Ta₅Ge₃ and Ge–Pt nearest across (its joined cell's furthest atom, of Ge, moved 1.00 Å)", "in the same DFT with Ta₅Ge₃ ending in TaGe, Ta₂Ge at 0.4 Å, Ge at 0.8 Å, Ta at 1.2 Å, which ranks 0.60 J/m² behind: contact potential −0.96 eV and work of separation 5.85 J/m², with a bare work function of 4.24 eV for Ta₅Ge₃ and Ge–Pt nearest across (its joined cell's furthest atom, of Ta, moved 0.46 Å)", "another pair of endings ties with the first, in this ranking or in the potential's alone, so its values could have come first"], "bonding": "shortest distance across 2.50 Å (Ta–Pt, the film's atom first); contacts within 1.17 times their covalent radii and 0.7 Å of both atoms' shortest: Ta–Pt 38.2 per nm² at 2.50–3.07 Å, Ge–Pt 5.5 per nm² at 2.53–2.57 Å", "structure": {"cell_A": [[-1.408, 7.315, 0.0], [-7.038, -2.438, 0.0], [0.0, 0.0, 38.4]], "symbols": "O Co O Pt O Co O Pt O Co O Pt O Co O Pt O Co O Pt O Co O Pt O Co O Pt O Co O Pt O Co O Pt O Co O Pt O Co O Pt O Co O Pt O Co O Pt O Co O Pt O Co O Pt O Co O Pt Ge Ta Ta Ge Ta Ge Ta Ta Ge Ta Ta Ge Ta Ge Ta Ta Ge Ta Ta Ge Ta Ge Ta Ta Ge Ta Ta Ge Ta Ge Ta Ta Ge Ta Ta Ge Ta Ge Ta Ta Ge Ta Ta Ge Ta Ge Ta Ta", "substrate_atoms": 64, "positions_from_the_learned_potential_A": [[-4.22, 0.81, 6.96], [-5.63, 1.62, 7.83], [-7.04, 2.44, 8.83], [-7.04, 2.44, 10.8], [-7.02, 2.42, 12.8], [-4.23, 0.82, 13.75], [-5.63, 1.62, 14.77], [-5.74, 1.6, 17.09], [-5.63, 3.25, 6.96], [-7.04, 4.06, 7.83], [-8.44, 4.87, 8.83], [-1.41, 7.31, 10.8], [-7.03, -2.42, 12.79], [-5.62, 3.25, 13.76], [-7.04, 4.06, 14.66], [-6.87, 3.95, 16.71], [-1.41, 0.81, 6.96], [-2.81, 1.62, 7.83], [-4.22, 2.44, 8.83], [-4.22, 2.44, 10.8], [-4.22, 2.44, 12.8], [-1.41, 0.82, 13.75], [-2.83, 1.59, 14.72], [-3.5, 0.28, 16.58], [-2.81, 3.25, 6.96], [-4.22, 4.06, 7.83], [-5.63, 4.87, 8.83], [-5.63, 4.88, 10.8], [-5.64, 4.88, 12.8], [-2.82, 3.25, 13.78], [-4.22, 4.09, 14.72], [-4.21, 4.27, 16.9], [-4.22, 5.69, 6.96], [-4.22, -0.81, 7.83], [-5.63, -0.0, 8.83], [-5.63, -0.0, 10.8], [-5.65, 0.0, 12.81], [-4.23, 5.69, 13.74], [-4.2, -0.8, 14.71], [-5.1, -1.25, 18.04], [-5.63, -1.63, 6.96], [-7.04, -0.81, 7.83], [-1.41, 2.44, 8.83], [-1.41, 2.44, 10.8], [-1.41, 2.45, 12.81], [-5.64, -1.61, 13.77], [-7.07, -0.81, 14.77], [-0.43, 1.71, 16.91], [-7.04, 0.81, 6.96], [-1.41, 4.06, 7.83], [-2.81, 4.87, 8.83], [-2.82, 4.88, 10.8], [-2.82, 4.86, 12.79], [-7.04, 0.82, 13.79], [-1.42, 4.08, 14.72], [-1.41, 4.14, 16.89], [-1.41, 5.69, 6.96], [-2.81, 6.5, 7.83], [-2.81, -0.0, 8.83], [-2.82, -0.0, 10.8], [-2.82, 0.01, 12.78], [-1.41, 5.69, 13.72], [-2.79, 6.5, 14.65], [-2.62, 6.48, 16.75], [-1.29, 3.67, 31.44], [-3.29, 5.31, 30.99], [-0.89, 1.12, 31.06], [-5.3, 3.57, 31.21], [-5.87, 0.9, 30.66], [-3.41, 0.11, 30.85], [-7.79, 3.57, 30.2], [-3.22, 2.57, 29.72], [-6.2, -1.35, 29.03], [-5.13, 5.23, 28.9], [-1.59, 0.17, 28.77], [-5.73, 2.68, 28.76], [-0.63, 3.22, 28.57], [-2.64, 4.83, 28.3], [-4.53, 0.45, 27.99], [-7.63, 3.75, 27.21], [-2.51, 1.77, 26.83], [-4.44, 3.46, 26.56], [-3.54, 6.48, 26.42], [-6.34, 1.59, 26.42], [-7.02, -1.0, 26.29], [-5.98, 5.49, 26.03], [-1.83, 4.03, 25.61], [-4.41, 0.57, 24.91], [-1.67, 6.43, 24.49], [-6.26, 3.16, 24.23], [-4.12, 5.46, 24.1], [-6.93, 0.58, 24.1], [-1.79, 1.15, 23.97], [-3.74, 2.85, 23.68], [-5.68, -1.59, 23.33], [-1.74, 4.21, 22.58], [-3.63, -0.24, 22.26], [-5.59, 1.43, 21.91], [-4.71, 4.45, 21.72], [-0.5, 2.05, 21.76], [-2.52, 6.79, 21.63], [-7.12, 3.43, 21.38], [-2.96, 1.98, 20.9], [-5.51, -1.41, 20.53], [-2.8, 4.43, 20.0], [-7.42, 1.12, 19.39], [-5.39, 3.56, 19.16], [-0.96, 1.04, 19.31], [-2.71, -0.88, 18.97], [-4.77, 0.93, 19.35], [-8.22, 3.72, 18.87], [-2.9, 2.31, 17.92]], "relaxed_positions_A": [[-4.22, 0.81, 6.96], [-5.63, 1.62, 7.83], [-7.04, 2.44, 8.83], [-7.04, 2.44, 10.8], [-7.02, 2.43, 12.8], [-4.22, 0.82, 13.76], [-5.63, 1.62, 14.79], [-5.71, 1.58, 17.07], [-5.63, 3.25, 6.96], [-7.04, 4.06, 7.83], [-8.44, 4.87, 8.83], [-1.41, 7.31, 10.8], [-7.03, -2.42, 12.79], [-5.62, 3.25, 13.77], [-7.04, 4.07, 14.68], [-6.89, 3.93, 16.74], [-1.41, 0.81, 6.96], [-2.81, 1.62, 7.83], [-4.22, 2.44, 8.83], [-4.22, 2.44, 10.8], [-4.22, 2.44, 12.81], [-1.41, 0.83, 13.76], [-2.82, 1.6, 14.74], [-3.52, 0.23, 16.63], [-2.81, 3.25, 6.96], [-4.22, 4.06, 7.83], [-5.63, 4.87, 8.83], [-5.63, 4.88, 10.8], [-5.64, 4.88, 12.8], [-2.82, 3.25, 13.78], [-4.22, 4.09, 14.73], [-4.22, 4.25, 16.87], [-4.22, 5.69, 6.96], [-4.22, -0.81, 7.83], [-5.63, -0.0, 8.83], [-5.63, -0.0, 10.8], [-5.64, 0.01, 12.81], [-4.22, 5.7, 13.74], [-4.19, -0.8, 14.74], [-5.15, -1.28, 18.11], [-5.63, -1.63, 6.96], [-7.04, -0.81, 7.83], [-1.41, 2.44, 8.83], [-1.41, 2.44, 10.8], [-1.41, 2.45, 12.81], [-5.63, -1.61, 13.79], [-7.06, -0.81, 14.79], [-0.47, 1.69, 16.91], [-7.04, 0.81, 6.96], [-1.41, 4.06, 7.83], [-2.81, 4.87, 8.83], [-2.82, 4.88, 10.8], [-2.81, 4.87, 12.79], [-7.04, 0.82, 13.8], [-1.42, 4.08, 14.73], [-1.41, 4.13, 16.87], [-1.41, 5.69, 6.96], [-2.81, 6.5, 7.83], [-2.81, -0.0, 8.83], [-2.82, -0.0, 10.8], [-2.82, 0.01, 12.79], [-1.4, 5.69, 13.73], [-2.79, 6.51, 14.67], [-2.63, 6.44, 16.78], [-1.31, 3.62, 31.47], [-3.31, 5.26, 31.02], [-0.91, 1.08, 31.09], [-5.32, 3.53, 31.24], [-5.88, 0.86, 30.69], [-3.43, 0.07, 30.87], [-7.8, 3.52, 30.22], [-3.23, 2.53, 29.75], [-6.21, -1.4, 29.06], [-5.15, 5.18, 28.93], [-1.6, 0.12, 28.8], [-5.74, 2.63, 28.78], [-0.65, 3.18, 28.6], [-2.65, 4.79, 28.33], [-4.54, 0.41, 28.01], [-7.65, 3.71, 27.24], [-2.53, 1.72, 26.86], [-4.46, 3.42, 26.59], [-3.55, 6.44, 26.45], [-6.35, 1.55, 26.44], [-7.03, -1.05, 26.32], [-6.0, 5.44, 26.06], [-1.85, 3.98, 25.64], [-4.42, 0.53, 24.94], [-1.68, 6.38, 24.52], [-6.28, 3.12, 24.26], [-4.14, 5.41, 24.13], [-6.95, 0.53, 24.13], [-1.81, 1.1, 23.99], [-3.76, 2.81, 23.69], [-5.7, -1.63, 23.36], [-1.73, 4.18, 22.64], [-3.63, -0.28, 22.28], [-5.6, 1.39, 21.93], [-4.72, 4.4, 21.73], [-0.52, 2.03, 21.76], [-2.51, 6.77, 21.68], [-7.1, 3.41, 21.42], [-2.97, 1.95, 20.89], [-5.54, -1.46, 20.58], [-2.78, 4.41, 20.06], [-7.41, 1.1, 19.36], [-5.41, 3.53, 19.16], [-0.99, 1.01, 19.31], [-2.74, -0.94, 19.02], [-4.79, 0.89, 19.36], [-8.22, 3.67, 18.9], [-2.94, 2.3, 17.92]], "largest_force_eV_per_A": 0.045}, "notes_on_the_results": {"warnings": ["The joined cell has rearranged, moving an atom of Pt in PtCoO₂ by 1.7 Å, and another search could end elsewhere.", "The crystals have begun to react or mix, and the values include that. These atoms have lost at least half of their shortest bonds to their own crystal, and are bonded to the other: 1 Pt of PtCoO₂ (from O to Ta)."]}, "run_times": ["structure search with the learned potential PET-MAD and D3 (112 atoms): 301 s on 16 vCPUs (AMD EPYC).", "r²SCAN+rVV10 relaxation of a slab in our DFT code, 7 runs (48 to 112 atoms): 28 to 393 s each on 16 vCPUs (AMD EPYC, Intel Xeon).", "r²SCAN+rVV10 single point of a slab in our DFT code, 7 runs (48 to 112 atoms): 33 to 258 s each on 16 vCPUs (AMD EPYC, Intel Xeon)."]}